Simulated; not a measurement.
{"formula": "BaSr11Al4O16F4", "space_group": "P422", "property": "band gap under pressure", "method": {"name": "r²SCAN, from cells of slightly less and more volume with the shape and atoms relaxed, at 0 K", "program": "dft", "known_error": "In our tests of r²SCAN on nine mostly stiff crystals without moments, the gap's dE/d ln V was on average 1.0 eV from the measured one and its dE/dP 7 meV per GPa, though a soft crystal's error per GPa can be many times that."}, "notes": ["The remaining notes are on the crystal's structure and ground state.", "The gap in r²SCAN is typically 20 to 30% too narrow, by our tests."], "structure": {"cell": {"a": 6.794, "c": 11.163}, "sites": [["Ba", "1a", 0, 0, 0], ["Sr", "1b", 0, 0, 0.5], ["Sr", "1c", 0.5, 0.5, 0], ["Sr", "1d", 0.5, 0.5, 0.5], ["Sr", "8p", 0.1689, 0.3327, 0.2513], ["Al", "2e", 0.5, 0, 0], ["Al", "2f", 0.5, 0, 0.5], ["O", "8p", 0.1423, 0.3586, 0.6015], ["O", "8p", 0.1447, 0.3625, 0.8972], ["F", "2g", 0, 0, 0.2566], ["F", "2h", 0.5, 0.5, 0.2535]], "relaxed_in": "r²SCAN", "starting_structure": "a calculated one from the Materials Project"}, "values": {"gap_slope_with_pressure_meV_per_GPa": 90.9, "gap_slope_with_log_volume_eV": -9.06, "least_direct_gap_slope_with_log_volume_eV": null, "hydrostatic_bulk_modulus_GPa": 99.6}, "ground_state": {"method": "r²SCAN", "program": "dft", "energy_above_hull_meV_per_atom": 1, "band_gap_eV": 5.1, "magnetic_order": "none"}, "notes_on_the_results": {"notes": ["With 2% less and more volume (steps of 0.02 in ln V), and the shape and atoms relaxed, the pressure changes by +2.08 and −1.90 GPa, which is a bulk modulus of 99.6 GPa. Each 1% of volume changes a by 0.38% and c by 0.24%.", "The r²SCAN gap changes by +182 meV when squeezed and by −181 meV when stretched, so dE/d ln V is −9.06 eV and dE/dP is 90.9 meV per GPa.", "The least direct gap is given no slope, since the cell folds the bands of a smaller one."]}, "run_times": {"this_property": ["r²SCAN relaxation in a fixed cell, 5 runs (36 atoms, 72 k-points): from 26 s (2 steps) to 54 s (4 steps) on 16 vCPUs (AMD EPYC), summing to 3.0 min.", "r²SCAN single point with band energies, 3 runs (36 atoms, 16 k-points, bands at 21 k-points): 18 to 19 s each on 16 vCPUs (AMD EPYC), summing to 56 s.", "Together these used 63 vCPU-minutes."]}}